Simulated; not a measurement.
{"material": "amorphous SiO₂/largely crystalline HfO₂ with an oxide layer of 75% Ta and 25% Dy", "family": "dipole layers between amorphous silica and largely crystalline hafnia", "design": {"dopant": "Dy", "codopant": "Ta", "share": 75}, "added_cations_1e14_per_cm2": {"Dy": 1.81, "Ta": 5.44}, "method": "Learned potentials made this structure. NEP89 quenched the two films, and PET-MAD relaxed them, and then, with every mass set to 25 u, melted the middle of the stack at 5000 K, held it at 3200 K for 4.5 ps, cooled it to 1400 K in 9 ps and then to 100 K, and relaxed it. r²SCAN in our DFT code at 500 eV (PAW, Γ point, dipole correction) then relaxed it for up to 12 steps, towards 0.12 eV/Å. Atoms tagged 0 stayed where the potentials put them, and those tagged 2 moved as one body. The undoped stacks' and crystalline oxides' values were calculated beforehand in our DFT code, with the same PAW files. A threshold shift is the vacuum step of a blank, which is the same stack with a layer of HfO₂, less this stack's. The learned potential is poor for open 4f shells, so it melted Y in place of Dy, and only the DFT relaxation tells the two apart. There Dy is trivalent, with its 4f electrons held in the core, so their levels are left out of the gap.", "check_against_measurements": "This method missed its check: for six elements, differences between mean shifts were 0.32 V off, where 0.25 was allowed and predicting no change gives 0.44. That supports a large change's direction, and not its size. The other quantities are unchecked. Measured with Dy alone, in other stacks: about −0.25 V from a 1 nm cap, of which an unknown share reached the interface (Van Elshocht et al., Journal of Vacuum Science and Technology B 27, 209, 2009).", "limits": "There is no silicon channel, gate metal or fixed charge, and the layer was put at the interface by hand. The potentials have no explicit long-range electrostatics. PET-MAD's energies favour large dipoles more than r²SCAN's do, so it probably exaggerates differences between layers. The slab's free faces can set its gap. The melt's height is fixed by an assumed volume for each oxide, which the added thickness mostly repeats.", "note": "This is one small glass. Its step scatters from glass to glass by 0.6 to 1.2 V, depending on the layer, so only the mean of many is a prediction. A state's shares are as our DFT code divides it among the atoms, and another division would give other shares.", "caution": "Some of these results are doubtful; see the notes after them.", "zero_of_the_shifts": "The blank only adds HfO₂ to HfO₂, which should shift nothing, yet its vacuum step lies 0.26 ± 0.05 V from that of the stack with no layer, for an unknown cause. So the zero of these shifts is unsure by about that much, and those from the blank were mostly more negative than the measured ones. This layer's mean shift is negative from the blank and positive from the stack with no layer, so the calculation doesn't show which way it moves a threshold.", "threshold_shift_of_all_cells_V": {"mean": -0.129, "standard_error": 0.079, "cells": 127, "mean_from_the_stack_with_no_layer": 0.136}, "r2SCAN": {"vacuum_step_hafnia_less_silica_eV": 0.026, "slab_gap_eV": 3.339, "highest_filled_state_shares": {"O": 0.95, "Si": 0.0, "Hf": 0.05, "Dy": 0.0, "Ta": 0.0}, "lowest_empty_state_shares": {"O": 0.38, "Si": 0.01, "Hf": 0.05, "Dy": 0.0, "Ta": 0.55}, "threshold_shift_V": -0.976, "largest_force_left_eV_per_angstrom": 0.059, "dopants": {"Dy": {"effective_coordination_number": 5.89, "oxygen_bond_angstrom": 2.271, "share_of_its_oxygens_on_Si": 0.25, "share_of_its_oxygens_on_Hf": 0.58}, "Ta": {"effective_coordination_number": 4.6, "oxygen_bond_angstrom": 1.919, "share_of_its_oxygens_on_Si": 0.12, "share_of_its_oxygens_on_Hf": 0.67}}, "Si_O_Si_bridges": 45, "oxygens_on_one_Si": 6, "O_O_bonds": 0}, "structure_from_the_learned_potentials": {"cell_angstrom": [10.5, 10.5, 30.0], "elements": "O O O O Si O O Si O O O Si O O Si O O Si O O O O O O O O O O Si O Si O Si O O Si O Si O O O O Si O Si O O Si O O Si Si Si O O Si O O O O O Si Si O Si Si O Si Si Si O O O O O O O O O O Hf Hf Hf Hf Hf O Hf O O Hf Hf O O O O O O O O Hf O O O Hf Hf O Hf O O Hf Hf O Hf O O Hf O O O O O O Hf O O Hf Hf Hf O O Hf Hf Hf O Hf O O O O O O O O O Dy O O O Ta O O O O Ta O O O O Dy O Ta O O Ta Ta O O O Ta O", "tags": "01000010101100001000110010110110011101110110101010101000111111100011011021212121222121112212122222112212122111122221211112211211211122221111122111111111111111111111111111", "positions_angstrom": [[1.927, 1.31, 7.864], [4.298, 5.888, 14.594], [3.949, 4.829, 6.092], [0.362, 1.265, 5.743], [1.901, 1.433, 6.231], [4.692, 8.739, 5.608], [3.54, 8.006, 17.79], [2.369, 4.428, 6.222], [1.073, 1.44, 13.099], [0.579, 6.617, 7.666], [8.699, 2.083, 11.441], [3.549, 5.382, 13.203], [9.398, 4.539, 7.443], [5.057, 4.369, 8.293], [8.849, 8.543, 6.288], [2.846, 0.21, 5.716], [0.891, 9.392, 12.325], [0.757, 1.27, 8.98], [10.086, 7.746, 5.567], [2.122, 8.178, 6.087], [9.127, 10.5, 12.837], [8.529, 4.784, 11.653], [7.41, 8.107, 5.655], [7.438, 3.297, 8.669], [5.44, 3.028, 10.451], [5.612, 6.641, 6.902], [4.856, 7.941, 9.844], [2.472, 8.345, 10.604], [5.364, 5.053, 6.862], [9.446, 3.332, 13.793], [4.161, 3.024, 11.436], [6.166, 9.104, 7.726], [8.04, 3.655, 7.192], [2.764, 3.571, 10.755], [0.505, 5.12, 9.797], [8.926, 8.456, 9.544], [9.86, 1.13, 8.175], [0.258, 0.063, 13.231], [4.161, 1.442, 11.865], [0.547, 2.637, 9.72], [2.357, 2.89, 5.669], [8.471, 9.948, 10.232], [7.515, 6.0, 11.199], [6.804, 4.389, 6.381], [1.178, 3.831, 10.544], [1.598, 4.3, 7.678], [4.516, 9.286, 12.036], [5.981, 8.136, 6.419], [6.66, 0.426, 11.903], [1.528, 5.65, 5.468], [5.121, 0.182, 11.41], [9.491, 1.085, 6.588], [6.16, 3.991, 9.394], [8.904, 10.156, 6.136], [3.611, 9.394, 7.914], [0.962, 7.053, 6.149], [4.397, 4.084, 12.644], [10.48, 8.327, 9.968], [8.181, 7.293, 10.433], [1.135, 0.139, 10.055], [6.568, 5.378, 10.068], [8.236, 0.482, 11.518], [3.924, 7.988, 11.204], [8.875, 8.168, 7.862], [4.966, 9.235, 8.805], [0.256, 5.11, 8.181], [3.746, 6.645, 12.131], [9.277, 3.45, 12.181], [3.306, 9.262, 6.315], [1.114, 9.169, 10.729], [5.138, 0.024, 9.784], [8.444, 2.309, 6.368], [2.567, 6.654, 24.47], [9.62, 5.437, 20.745], [2.563, 1.405, 24.473], [6.814, 9.499, 16.931], [6.065, 9.094, 24.529], [5.992, 0.552, 20.981], [4.312, 1.444, 22.519], [4.781, 9.908, 18.755], [9.566, 5.283, 22.999], [4.315, 2.698, 24.103], [0.816, 7.946, 24.101], [9.617, 4.126, 18.834], [7.814, 7.947, 24.1], [7.346, 5.39, 15.108], [0.761, 1.711, 20.39], [9.685, 0.236, 20.867], [7.814, 1.447, 22.518], [0.815, 2.696, 24.102], [2.478, 4.239, 19.376], [2.566, 9.095, 24.532], [4.42, 3.766, 19.86], [0.817, 4.168, 22.713], [0.811, 1.446, 22.517], [2.566, 3.846, 24.53], [9.564, 6.651, 24.471], [7.812, 6.697, 22.516], [5.747, 3.574, 16.979], [9.736, 9.419, 19.188], [6.063, 6.654, 24.471], [9.565, 3.842, 24.524], [1.327, 8.561, 19.487], [2.568, 0.033, 23.004], [1.208, 3.099, 14.174], [6.065, 1.405, 24.473], [6.065, 5.283, 23.0], [5.116, 6.197, 18.202], [5.361, 7.408, 16.097], [7.894, 6.64, 20.387], [4.332, 1.724, 20.364], [7.815, 9.42, 22.713], [6.065, 0.034, 23.003], [9.566, 9.091, 24.524], [6.066, 3.845, 24.528], [7.804, 1.403, 20.444], [4.313, 6.695, 22.514], [7.911, 1.242, 15.696], [6.852, 7.986, 19.297], [2.436, 2.766, 20.814], [7.904, 5.303, 18.781], [4.315, 4.168, 22.714], [4.315, 7.945, 24.101], [3.277, 4.592, 17.366], [0.332, 2.301, 15.874], [7.816, 2.698, 24.102], [6.967, 1.117, 17.406], [6.017, 4.515, 18.927], [4.315, 9.418, 22.714], [2.322, 5.616, 20.815], [0.692, 6.82, 20.368], [2.715, 9.81, 18.698], [9.567, 0.033, 23.001], [0.819, 9.419, 22.714], [2.566, 5.283, 23.001], [7.815, 4.17, 22.712], [2.726, 0.278, 20.56], [6.346, 5.385, 20.815], [9.443, 8.046, 20.674], [1.898, 6.712, 16.268], [9.717, 7.534, 18.23], [9.566, 1.401, 24.474], [0.814, 6.694, 22.516], [2.252, 10.346, 16.744], [8.386, 3.486, 15.729], [9.674, 7.556, 15.476], [7.076, 8.274, 14.248], [0.727, 0.466, 18.687], [6.288, 6.655, 14.397], [8.486, 2.755, 17.796], [3.42, 1.868, 18.36], [9.398, 2.746, 20.386], [0.851, 5.596, 18.722], [4.097, 2.584, 16.729], [2.086, 4.864, 13.598], [2.912, 2.7, 15.246], [9.69, 9.9, 17.093], [5.148, 1.117, 16.431], [8.451, 9.516, 15.246], [8.037, 0.132, 18.933], [5.645, 8.403, 17.951], [9.834, 4.878, 16.714], [0.177, 10.226, 14.816], [0.012, 6.64, 16.782], [3.729, 6.38, 16.716], [0.887, 3.072, 18.836], [6.614, 6.344, 12.498], [0.399, 3.73, 11.963], [0.573, 0.57, 16.606], [6.366, 2.315, 19.264]]}, "structure_after_r2SCAN": {"cell_angstrom": [10.5, 10.5, 30.0], "elements": "O O O O Si O O Si O O O Si O O Si O O Si O O O O O O O O O O Si O Si O Si O O Si O Si O O O O Si O Si O O Si O O Si Si Si O O Si O O O O O Si Si O Si Si O Si Si Si O O O O O O O O O O Hf Hf Hf Hf Hf O Hf O O Hf Hf O O O O O O O O Hf O O O Hf Hf O Hf O O Hf Hf O Hf O O Hf O O O O O O Hf O O Hf Hf Hf O O Hf Hf Hf O Hf O O O O O O O O O Dy O O O Ta O O O O Ta O O O O Dy O Ta O O Ta Ta O O O Ta O", "tags": "01000010101100001000110010110110011101110110101010101000111111100011011021212121222121112212122222112212122111122221211112211211211122221111122111111111111111111111111111", "positions_angstrom": [[1.927, 1.31, 7.864], [4.26, 5.984, 14.496], [3.949, 4.829, 6.092], [0.362, 1.265, 5.743], [1.901, 1.433, 6.231], [4.692, 8.739, 5.608], [3.519, 8.162, 17.69], [2.369, 4.428, 6.222], [1.059, 1.548, 12.935], [0.579, 6.617, 7.666], [8.625, 2.181, 11.328], [3.507, 5.438, 13.139], [9.398, 4.539, 7.443], [5.057, 4.369, 8.293], [8.849, 8.543, 6.288], [2.846, 0.21, 5.716], [0.924, 9.426, 12.288], [0.757, 1.27, 8.98], [10.086, 7.746, 5.567], [2.122, 8.178, 6.087], [9.155, 10.59, 12.681], [8.468, 4.883, 11.589], [7.41, 8.107, 5.655], [7.438, 3.297, 8.669], [5.46, 3.112, 10.486], [5.612, 6.641, 6.902], [4.863, 7.943, 9.818], [2.468, 8.358, 10.527], [5.364, 5.053, 6.862], [9.323, 3.414, 13.705], [4.154, 3.062, 11.438], [6.166, 9.104, 7.726], [8.04, 3.655, 7.192], [2.751, 3.604, 10.753], [0.507, 5.139, 9.782], [8.907, 8.521, 9.524], [9.86, 1.13, 8.175], [0.279, 0.159, 13.102], [4.153, 1.474, 11.824], [0.561, 2.644, 9.713], [2.357, 2.89, 5.669], [8.445, 10.031, 10.132], [7.459, 6.093, 11.124], [6.804, 4.389, 6.381], [1.167, 3.852, 10.536], [1.598, 4.3, 7.678], [4.494, 9.31, 11.996], [5.981, 8.136, 6.419], [6.649, 0.472, 11.847], [1.528, 5.65, 5.468], [5.108, 0.21, 11.386], [9.491, 1.085, 6.588], [6.174, 4.024, 9.386], [8.904, 10.156, 6.136], [3.611, 9.394, 7.914], [0.962, 7.053, 6.149], [4.368, 4.121, 12.644], [10.453, 8.362, 9.956], [8.138, 7.394, 10.409], [1.138, 0.143, 10.037], [6.601, 5.456, 9.932], [8.211, 0.569, 11.416], [3.91, 8.012, 11.157], [8.875, 8.168, 7.862], [4.966, 9.235, 8.805], [0.256, 5.11, 8.181], [3.715, 6.672, 12.052], [9.187, 3.533, 12.106], [3.306, 9.262, 6.315], [1.114, 9.173, 10.703], [5.123, 0.04, 9.758], [8.444, 2.309, 6.368], [2.562, 6.922, 24.186], [9.618, 5.686, 20.457], [2.558, 1.673, 24.189], [6.809, 9.688, 16.672], [6.06, 9.362, 24.245], [5.989, 0.817, 20.697], [4.307, 1.712, 22.235], [4.787, 10.152, 18.464], [9.56, 5.551, 22.715], [4.31, 2.966, 23.819], [0.811, 8.214, 23.817], [9.618, 4.349, 18.598], [7.809, 8.215, 23.816], [7.277, 5.75, 15.033], [0.769, 1.969, 20.136], [9.672, 0.503, 20.592], [7.809, 1.715, 22.234], [0.81, 2.964, 23.818], [2.472, 4.494, 19.11], [2.56, 9.363, 24.248], [4.41, 4.02, 19.555], [0.812, 4.436, 22.429], [0.806, 1.714, 22.233], [2.56, 4.114, 24.246], [9.559, 6.919, 24.187], [7.807, 6.965, 22.232], [5.827, 3.686, 16.663], [9.706, 9.659, 18.969], [6.058, 6.922, 24.187], [9.56, 4.11, 24.24], [1.293, 8.81, 19.246], [2.562, 0.301, 22.72], [1.129, 3.216, 14.03], [6.06, 1.673, 24.189], [6.06, 5.551, 22.716], [5.222, 6.42, 17.8], [5.172, 7.802, 15.771], [7.892, 6.882, 20.102], [4.332, 1.99, 20.113], [7.81, 9.688, 22.429], [6.06, 0.302, 22.719], [9.56, 9.359, 24.24], [6.06, 4.113, 24.244], [7.801, 1.671, 20.165], [4.308, 6.963, 22.23], [7.864, 1.449, 15.491], [6.806, 8.213, 19.051], [2.442, 3.03, 20.55], [7.906, 5.524, 18.501], [4.31, 4.436, 22.43], [4.31, 8.213, 23.817], [3.308, 4.81, 17.102], [0.324, 2.47, 15.729], [7.81, 2.966, 23.818], [6.896, 1.304, 17.167], [6.033, 4.74, 18.647], [4.31, 9.686, 22.43], [2.319, 5.878, 20.528], [0.678, 7.066, 20.1], [2.72, 10.019, 18.469], [9.562, 0.301, 22.717], [0.814, 9.687, 22.43], [2.56, 5.551, 22.717], [7.809, 4.438, 22.428], [2.733, 0.538, 20.302], [6.339, 5.616, 20.51], [9.419, 8.296, 20.438], [1.852, 6.965, 16.048], [9.67, 7.727, 18.028], [9.56, 1.669, 24.19], [0.809, 6.962, 22.232], [2.248, 10.48, 16.523], [8.197, 3.752, 15.596], [9.624, 7.761, 15.264], [7.072, 8.5, 13.965], [0.735, 0.697, 18.458], [6.216, 6.938, 14.23], [8.466, 2.966, 17.6], [3.413, 2.071, 18.086], [9.407, 3.007, 20.148], [0.854, 5.842, 18.436], [4.099, 2.764, 16.461], [2.013, 4.989, 13.464], [2.884, 2.838, 15.005], [9.663, 10.094, 16.904], [5.084, 1.268, 16.141], [8.429, 9.728, 15.053], [7.993, 0.359, 18.69], [5.612, 8.62, 17.7], [9.8, 5.079, 16.447], [0.168, 10.366, 14.675], [-0.035, 6.844, 16.568], [3.675, 6.615, 16.474], [0.889, 3.314, 18.582], [6.486, 6.439, 12.354], [0.322, 3.798, 11.912], [0.573, 0.742, 16.438], [6.337, 2.565, 18.999]]}, "notes_on_the_results": {"known_limit": "Where our DFT code holds a lanthanide's 4f shell in the core, it uses pslibrary's PAW files with an added f projector. That projector was set by agreement with VASP, so a repeat in VASP isn't wholly independent. "}, "run_times": ["melt and quench of 2 cells with the learned potential PET-MAD, 64 runs (170 atoms): 2,599 to 6,915 s each on 4 vCPUs (AMD EPYC, Intel Xeon).", "r²SCAN relaxation in our DFT code, 128 runs (170 atoms): 125 to 1,267 s each on 16 vCPUs (AMD EPYC, Intel Xeon).", "HSE06 single point in our DFT code, 4 runs (170 atoms): 543 to 1,200 s each on 16 vCPUs (AMD EPYC, Intel Xeon)."]}